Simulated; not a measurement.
{"material": "Cu₃Au(111) on Nb₂C(0001) (anti-CdI₂ structure)", "family": "metal films on conducting carbides and nitrides", "design": {"metal": "Cu3Au(111)", "substrate": "Nb2C(0001)"}, "interface": "Cu₃Au(111) on Nb₂C(0001) (anti-CdI₂ structure)", "metal_structure": "L1₂", "model": "A clean film on a clean face, at 0 K. It is strained to a common cell with at least six of its atoms to a layer, and never to a smaller one or a multiple of that, even where the two lattices match, so it usually meets the face at many different sites. The work of adhesion is the work to part them, or twice the metal's surface energy if that is less. The contact angle follows from it by the Young–Dupré equation.", "method": "r²SCAN+rVV10 with PAW at 450 eV, in the DFT code. The learned potential PET-MAD searched for the face's reconstruction and the film's placing, and DFT relaxed the lowest that it found, with the ceramic's lower half held and the film's outer layers rigid. There is no dipole correction. Each material's crystal and surface energy, and an insulator's band edges, were calculated once beforehand, and aren't among this design's timed runs.", "check_against_measurements": {"summary": "The work of adhesion was compared with published wetting, mostly read at second hand (Samsonov 1980, Xiao 1996, Nicholas 1998, Frage 2002, and others). Nearly all is of liquid drops, whose works were divided by 0.78, the median ratio of the liquids' measured tensions to the calculated surface energies. Only six pairs on these crystals were scored, too few for a verdict. Changes between Ag, Cu, Co and Ni on TiN were 0.89 J/m² off, against 1.68 for predicting none. The one change of substrate was 2.7 J/m² off, against a single doubtful angle for Co on ZrN, so the least change is supported only for a change of metal. On TiN and TiC, Ag, Cu, Co and Sn came out 0.5 to 1.2 J/m² too high. Pairs that reacted in the laboratory or were disputed were left out, though some are allowed here, such as Co on TiC. The angle was not scored, and the height is unchecked. Those six are all on the rock salt structure. Two that were found later, Cu on Mo₂C and Ag on Ti₂SnC, were missed by 0.1 and 0.2 J/m². The second was calculated to wet fully, so its value is just twice silver's surface energy. The other structures are unchecked, as are films of Sb, Bi and compounds.", "properties": {"work of adhesion": {"bar": "missed, with an error in a change of 1.30 J/m² where at most 0.45 was allowed, on 4 independent changes where 8 were needed", "least_change_taken_as_resolved": "1.5 J/m²"}}}, "warnings": ["The film is perfectly ordered, and none of its elements is let gather at a face. Its contact angle is only formal."], "work_of_adhesion_J_per_m2": 3.26, "work_to_part_J_per_m2": 4.09, "work_to_part_before_sides_relax_J_per_m2": 4.38, "work_to_part_by_PET_MAD_J_per_m2": 3.6, "given_back_as_sides_relax_J_per_m2": {"film": 0.25, "ceramic": 0.04}, "contact_angle_degrees": 0, "metal_surface_energy_J_per_m2": 1.63, "ceramic_surface_energy_mean_of_both_faces_J_per_m2": 2.88, "first_layer_above_highest_ceramic_atom_angstrom": 2.24, "first_layer_to_nearest_ceramic_atom": {"Au–Nb": {"least_angstrom": 2.71, "mean_angstrom": 2.76, "film_atoms": 6, "film_atoms_near_the_least": 6, "near_means_within_angstrom": 0.35}, "Au–C": {"least_angstrom": 3.56, "mean_angstrom": 3.63, "film_atoms": 6, "film_atoms_near_the_least": 6, "near_means_within_angstrom": 0.35}, "Cu–Nb": {"least_angstrom": 2.58, "mean_angstrom": 2.66, "film_atoms": 18, "film_atoms_near_the_least": 18, "near_means_within_angstrom": 0.35}, "Cu–C": {"least_angstrom": 3.36, "mean_angstrom": 3.71, "film_atoms": 18, "film_atoms_near_the_least": 11, "near_means_within_angstrom": 0.35}}, "in_the_top_angstrom_of_a_cell_of_the_bare_face": "1 Nb", "area_angstrom2": 144.0, "film_principal_strains": [0.0605, -0.054], "angle_as_laid_between_film_shortest_in_plane_bond_and_face_shortest_repeat_degrees": 24.5, "k_mesh": [5, 1, 1], "crystals": ["Nb₂C is indexed in P-3m1, with a = 3.127 Å, c = 4.972 Å, as DFT relaxed it. It started from the Materials Project's entry mp-2318, which PET-MAD relaxed first.", "Cu₃Au is indexed in Pm-3m, with a = 3.716 Å, as DFT relaxed it. It started from the Crystallography Open Database's entry 9013496, which PET-MAD relaxed first."], "structure_relaxed_by_PET_MAD": {"cell_angstrom": [[-0.0, 5.416, 0.0], [-26.579, -2.708, 0.0], [0.0, 0.0, 27.298]], "elements": ["Nb", "Nb", "Nb", "Nb", "Nb", "Nb", "Nb", "Nb", "Nb", "Nb", "Nb", "Nb", "Nb", "Nb", "Nb", "Nb", "Nb", "C", "C", "C", "C", "C", "C", "C", "C", "C", "C", "C", "C", "C", "C", "C", "C", "C", "Nb", "Nb", "Nb", "Nb", "Nb", "Nb", "Nb", "Nb", "Nb", "Nb", "Nb", "Nb", "Nb", "Nb", "Nb", "Nb", "Nb", "Nb", "Nb", "Nb", "Nb", "Nb", "Nb", "Nb", "Nb", "Nb", "Nb", "Nb", "Nb", "Nb", "Nb", "Nb", "Nb", "Nb", "C", "C", "C", "C", "C", "C", "C", "C", "C", "C", "C", "C", "C", "C", "C", "C", "C", "Nb", "Nb", "Nb", "Nb", "Nb", "Nb", "Nb", "Nb", "Nb", "Nb", "Nb", "Nb", "Nb", "Nb", "Nb", "Nb", "Nb", "Cu", "Cu", "Cu", "Cu", "Cu", "Cu", "Cu", "Cu", "Cu", "Cu", "Cu", "Cu", "Cu", "Cu", "Cu", "Cu", "Cu", "Cu", "Au", "Au", "Au", "Au", "Au", "Au", "Cu", "Cu", "Cu", "Cu", "Cu", "Cu", "Cu", "Cu", "Cu", "Cu", "Cu", "Cu", "Cu", "Cu", "Cu", "Cu", "Cu", "Cu", "Au", "Au", "Au", "Au", "Au", "Au", "Cu", "Cu", "Cu", "Cu", "Cu", "Cu", "Cu", "Cu", "Cu", "Cu", "Cu", "Cu", "Cu", "Cu", "Cu", "Cu", "Cu", "Cu", "Au", "Au", "Au", "Au", "Au", "Au", "Cu", "Cu", "Cu", "Cu", "Cu", "Cu", "Cu", "Cu", "Cu", "Cu", "Cu", "Cu", "Cu", "Cu", "Cu", "Cu", "Cu", "Cu", "Au", "Au", "Au", "Au", "Au", "Au"], "positions_angstrom": [[-23.452, 0.903, 5.5], [-20.325, 0.903, 5.5], [-21.889, -1.805, 5.5], [-17.198, 0.903, 5.5], [-18.762, -1.805, 5.5], [-14.071, 0.903, 5.5], [-15.635, 3.611, 5.5], [-10.944, 0.903, 5.5], [-12.508, 3.611, 5.5], [-7.817, 0.903, 5.5], [-9.381, 3.611, 5.5], [-4.69, 0.903, 5.5], [-6.254, 3.611, 5.5], [-1.564, 0.903, 5.5], [-3.127, 3.611, 5.5], [-25.016, -1.805, 5.5], [-0.0, 3.611, 5.5], [-25.015, 0.0, 6.696], [-21.888, 0.0, 6.696], [-23.452, 2.708, 6.696], [-18.762, 0.0, 6.696], [-20.325, 2.708, 6.696], [-15.635, 0.0, 6.696], [-17.198, 2.708, 6.696], [-12.508, 0.0, 6.696], [-14.071, 2.708, 6.696], [-9.381, 0.0, 6.696], [-10.944, 2.708, 6.696], [-6.254, 0.0, 6.696], [-7.817, 2.708, 6.696], [-3.127, 0.0, 6.696], [-4.69, 2.708, 6.696], [0.0, 0.0, 6.696], [-1.563, 2.708, 6.696], [-25.015, 1.805, 7.938], [-21.888, 1.805, 7.938], [-23.452, -0.903, 7.938], [-18.762, 1.805, 7.938], [-20.325, -0.903, 7.938], [-15.635, 1.805, 7.938], [-17.198, -0.903, 7.938], [-12.508, 1.805, 7.938], [-14.071, -0.903, 7.938], [-9.381, 1.805, 7.938], [-10.944, -0.903, 7.938], [-6.254, 1.805, 7.938], [-7.817, 4.513, 7.938], [-3.127, 1.805, 7.938], [-4.69, 4.513, 7.938], [0.0, 1.805, 7.938], [-1.564, 4.513, 7.938], [-23.448, 0.907, 10.477], [-20.326, 0.915, 10.486], [-21.891, -1.802, 10.467], [-17.185, 0.933, 10.489], [-18.747, -1.782, 10.483], [-14.078, 0.943, 10.494], [-15.625, 3.657, 10.498], [-10.945, 0.92, 10.484], [-12.504, 3.632, 10.486], [-7.814, 0.917, 10.472], [-9.396, 3.632, 10.478], [-4.7, 0.925, 10.48], [-6.256, 3.616, 10.489], [-1.565, 0.905, 10.493], [-3.13, 3.624, 10.48], [-25.028, -1.798, 10.482], [-0.008, 3.623, 10.474], [-25.016, -0.0, 11.704], [-21.888, 0.02, 11.726], [-23.454, 2.703, 11.696], [-18.76, 0.017, 11.713], [-20.325, 2.704, 11.691], [-15.628, 0.053, 11.761], [-17.191, 2.747, 11.723], [-12.496, 0.012, 11.693], [-14.056, 2.746, 11.739], [-9.402, 0.006, 11.721], [-10.951, 2.728, 11.735], [-6.264, 0.018, 11.715], [-7.81, 2.719, 11.695], [-3.116, 0.009, 11.722], [-4.714, 2.718, 11.736], [-0.012, 0.015, 11.745], [-1.568, 2.713, 11.702], [-25.027, 1.792, 12.927], [-21.895, 1.849, 12.987], [-23.436, -0.918, 12.923], [-18.737, 1.822, 12.945], [-20.337, -0.938, 12.919], [-15.644, 1.898, 12.979], [-17.198, -0.846, 12.976], [-12.512, 1.781, 12.954], [-14.033, -0.854, 12.966], [-9.345, 1.822, 12.916], [-10.976, -0.9, 12.999], [-6.285, 1.789, 13.015], [-7.845, 4.525, 12.933], [-3.152, 1.827, 12.938], [-4.683, 4.554, 12.923], [-26.586, -0.848, 12.962], [-1.555, 4.478, 12.981], [-26.14, 3.778, 15.41], [-48.475, -1.524, 15.542], [-34.996, 3.253, 15.199], [-30.554, 0.764, 15.244], [-43.653, 3.608, 15.028], [-39.549, 0.276, 15.243], [-28.362, 2.562, 15.436], [-50.702, -2.629, 15.255], [-36.838, 1.653, 15.536], [-32.582, -0.617, 15.603], [-46.649, 0.001, 15.078], [-41.224, -1.561, 15.346], [-26.253, 1.294, 15.266], [-48.451, 1.563, 15.194], [-34.848, 0.358, 15.173], [-30.595, 3.484, 15.218], [-44.422, 0.613, 15.324], [-39.151, 2.689, 15.197], [-28.281, -0.246, 15.271], [-50.456, 0.029, 15.262], [-37.288, -0.967, 15.27], [-32.788, 2.042, 15.257], [-46.071, -2.562, 15.267], [-41.97, 1.189, 15.267], [-27.707, 1.063, 17.507], [-49.838, 1.506, 17.446], [-36.552, 0.148, 17.548], [-32.149, 3.28, 17.544], [-45.4, -0.814, 17.345], [-40.955, 2.398, 17.454], [-29.962, -0.539, 17.413], [-25.45, 2.618, 17.517], [-38.831, -1.369, 17.42], [-34.431, 1.756, 17.38], [-47.528, -2.403, 17.585], [-43.176, 0.828, 17.554], [-27.71, 3.826, 17.546], [-49.859, -1.213, 17.556], [-36.593, 3.016, 17.561], [-32.165, 0.731, 17.591], [-45.359, 1.886, 17.512], [-40.985, -0.207, 17.472], [-29.93, 2.168, 17.477], [-25.493, -0.08, 17.485], [-38.725, 1.335, 17.474], [-34.343, -0.965, 17.487], [-47.633, 0.32, 17.466], [-43.148, -1.872, 17.491], [-29.201, 3.528, 19.653], [-51.35, -1.436, 19.653], [-38.06, 2.626, 19.653], [-33.631, 0.369, 19.653], [-46.92, 1.723, 19.653], [-42.49, -0.534, 19.653], [-26.986, -0.308, 19.653], [-49.135, 0.144, 19.653], [-35.846, -1.21, 19.653], [-31.416, 1.949, 19.653], [-44.705, -2.113, 19.653], [-40.275, 1.046, 19.653], [-29.201, 0.821, 19.653], [-51.35, 1.272, 19.653], [-38.06, -0.082, 19.653], [-33.631, 3.077, 19.653], [-46.92, -0.985, 19.653], [-42.49, 2.175, 19.653], [-26.986, 2.4, 19.653], [-49.135, -2.564, 19.653], [-35.846, 1.498, 19.653], [-31.416, -0.759, 19.653], [-44.705, 0.595, 19.653], [-40.275, -1.662, 19.653], [-26.248, 3.829, 21.798], [-48.397, -1.135, 21.798], [-35.107, 2.927, 21.798], [-30.677, 0.67, 21.798], [-43.967, 2.024, 21.798], [-39.537, -0.233, 21.798], [-28.462, 2.25, 21.798], [-50.612, -2.715, 21.798], [-37.322, 1.347, 21.798], [-32.892, -0.91, 21.798], [-46.182, 0.444, 21.798], [-41.752, -1.812, 21.798], [-26.248, 1.121, 21.798], [-48.397, 1.573, 21.798], [-35.107, 0.219, 21.798], [-30.677, 3.378, 21.798], [-43.967, -0.684, 21.798], [-39.537, 2.475, 21.798], [-28.462, -0.458, 21.798], [-50.612, -0.007, 21.798], [-37.322, -1.361, 21.798], [-32.892, 1.798, 21.798], [-46.182, -2.264, 21.798], [-41.752, 0.896, 21.798]]}, "structure_relaxed_by_DFT": {"cell_angstrom": [[-0.0, 5.416, 0.0], [-26.579, -2.708, 0.0], [0.0, 0.0, 27.298]], "elements": ["Nb", "Nb", "Nb", "Nb", "Nb", "Nb", "Nb", "Nb", "Nb", "Nb", "Nb", "Nb", "Nb", "Nb", "Nb", "Nb", "Nb", "C", "C", "C", "C", "C", "C", "C", "C", "C", "C", "C", "C", "C", "C", "C", "C", "C", "Nb", "Nb", "Nb", "Nb", "Nb", "Nb", "Nb", "Nb", "Nb", "Nb", "Nb", "Nb", "Nb", "Nb", "Nb", "Nb", "Nb", "Nb", "Nb", "Nb", "Nb", "Nb", "Nb", "Nb", "Nb", "Nb", "Nb", "Nb", "Nb", "Nb", "Nb", "Nb", "Nb", "Nb", "C", "C", "C", "C", "C", "C", "C", "C", "C", "C", "C", "C", "C", "C", "C", "C", "C", "Nb", "Nb", "Nb", "Nb", "Nb", "Nb", "Nb", "Nb", "Nb", "Nb", "Nb", "Nb", "Nb", "Nb", "Nb", "Nb", "Nb", "Cu", "Cu", "Cu", "Cu", "Cu", "Cu", "Cu", "Cu", "Cu", "Cu", "Cu", "Cu", "Cu", "Cu", "Cu", "Cu", "Cu", "Cu", "Au", "Au", "Au", "Au", "Au", "Au", "Cu", "Cu", "Cu", "Cu", "Cu", "Cu", "Cu", "Cu", "Cu", "Cu", "Cu", "Cu", "Cu", "Cu", "Cu", "Cu", "Cu", "Cu", "Au", "Au", "Au", "Au", "Au", "Au", "Cu", "Cu", "Cu", "Cu", "Cu", "Cu", "Cu", "Cu", "Cu", "Cu", "Cu", "Cu", "Cu", "Cu", "Cu", "Cu", "Cu", "Cu", "Au", "Au", "Au", "Au", "Au", "Au", "Cu", "Cu", "Cu", "Cu", "Cu", "Cu", "Cu", "Cu", "Cu", "Cu", "Cu", "Cu", "Cu", "Cu", "Cu", "Cu", "Cu", "Cu", "Au", "Au", "Au", "Au", "Au", "Au"], "positions_angstrom": [[-23.452, 0.903, 5.5], [-20.325, 0.903, 5.5], [-21.889, -1.805, 5.5], [-17.198, 0.903, 5.5], [-18.762, -1.805, 5.5], [-14.071, 0.903, 5.5], [-15.635, 3.611, 5.5], [-10.944, 0.903, 5.5], [-12.508, 3.611, 5.5], [-7.817, 0.903, 5.5], [-9.381, 3.611, 5.5], [-4.69, 0.903, 5.5], [-6.254, 3.611, 5.5], [-1.564, 0.903, 5.5], [-3.127, 3.611, 5.5], [-25.016, -1.805, 5.5], [-0.0, 3.611, 5.5], [-25.015, 0.0, 6.696], [-21.888, 0.0, 6.696], [-23.452, 2.708, 6.696], [-18.762, 0.0, 6.696], [-20.325, 2.708, 6.696], [-15.635, 0.0, 6.696], [-17.198, 2.708, 6.696], [-12.508, 0.0, 6.696], [-14.071, 2.708, 6.696], [-9.381, 0.0, 6.696], [-10.944, 2.708, 6.696], [-6.254, 0.0, 6.696], [-7.817, 2.708, 6.696], [-3.127, 0.0, 6.696], [-4.69, 2.708, 6.696], [0.0, 0.0, 6.696], [-1.563, 2.708, 6.696], [-25.015, 1.805, 7.938], [-21.888, 1.805, 7.938], [-23.452, -0.903, 7.938], [-18.762, 1.805, 7.938], [-20.325, -0.903, 7.938], [-15.635, 1.805, 7.938], [-17.198, -0.903, 7.938], [-12.508, 1.805, 7.938], [-14.071, -0.903, 7.938], [-9.381, 1.805, 7.938], [-10.944, -0.903, 7.938], [-6.254, 1.805, 7.938], [-7.817, 4.513, 7.938], [-3.127, 1.805, 7.938], [-4.69, 4.513, 7.938], [0.0, 1.805, 7.938], [-1.564, 4.513, 7.938], [-23.448, 0.904, 10.436], [-20.326, 0.907, 10.441], [-21.89, -1.802, 10.419], [-17.188, 0.926, 10.45], [-18.754, -1.792, 10.432], [-14.077, 0.926, 10.444], [-15.628, 3.643, 10.457], [-10.942, 0.904, 10.448], [-12.506, 3.618, 10.451], [-7.815, 0.895, 10.434], [-9.389, 3.609, 10.438], [-4.697, 0.905, 10.442], [-6.251, 3.598, 10.452], [-1.562, 0.898, 10.453], [-3.13, 3.61, 10.433], [-25.024, -1.805, 10.434], [-0.002, 3.617, 10.433], [-25.011, 0.001, 11.654], [-21.887, 0.014, 11.681], [-23.452, 2.705, 11.648], [-18.766, 0.009, 11.659], [-20.328, 2.703, 11.639], [-15.636, 0.042, 11.713], [-17.199, 2.741, 11.672], [-12.5, 0.005, 11.644], [-14.06, 2.738, 11.69], [-9.4, -0.01, 11.682], [-10.95, 2.708, 11.692], [-6.26, -0.004, 11.672], [-7.807, 2.702, 11.65], [-3.115, -0.001, 11.672], [-4.707, 2.706, 11.696], [-0.005, 0.013, 11.7], [-1.567, 2.703, 11.656], [-25.023, 1.793, 12.88], [-21.896, 1.851, 12.928], [-23.442, -0.922, 12.867], [-18.747, 1.816, 12.889], [-20.339, -0.936, 12.866], [-15.643, 1.886, 12.92], [-17.223, -0.863, 12.918], [-12.522, 1.767, 12.897], [-14.042, -0.852, 12.913], [-9.345, 1.804, 12.865], [-10.983, -0.917, 12.947], [-6.287, 1.767, 12.966], [-7.84, 4.503, 12.874], [-3.148, 1.813, 12.885], [-4.675, 4.538, 12.878], [-26.575, -0.848, 12.91], [-1.556, 4.469, 12.92], [-26.161, 3.746, 15.344], [-48.482, -1.534, 15.456], [-34.996, 3.265, 15.123], [-30.55, 0.762, 15.194], [-43.631, 3.602, 14.928], [-39.583, 0.292, 15.156], [-28.391, 2.549, 15.361], [-50.73, -2.614, 15.157], [-36.804, 1.667, 15.45], [-32.578, -0.607, 15.507], [-46.678, 0.008, 14.994], [-41.195, -1.587, 15.258], [-26.28, 1.276, 15.174], [-48.459, 1.568, 15.123], [-34.839, 0.337, 15.096], [-30.616, 3.476, 15.14], [-44.446, 0.578, 15.261], [-39.116, 2.676, 15.105], [-28.294, -0.274, 15.2], [-50.463, 0.036, 15.203], [-37.307, -0.939, 15.209], [-32.798, 2.038, 15.2], [-46.055, -2.545, 15.192], [-42.001, 1.192, 15.197], [-27.714, 1.051, 17.406], [-49.842, 1.506, 17.365], [-36.55, 0.152, 17.445], [-32.15, 3.284, 17.436], [-45.405, -0.816, 17.276], [-40.963, 2.378, 17.362], [-29.956, -0.543, 17.341], [-25.452, 2.603, 17.423], [-38.847, -1.379, 17.331], [-34.438, 1.761, 17.303], [-47.521, -2.413, 17.475], [-43.173, 0.825, 17.462], [-27.712, 3.814, 17.45], [-49.863, -1.222, 17.454], [-36.593, 3.03, 17.453], [-32.161, 0.732, 17.486], [-45.355, 1.885, 17.415], [-40.985, -0.211, 17.365], [-29.934, 2.17, 17.389], [-25.499, -0.086, 17.375], [-38.722, 1.336, 17.367], [-34.339, -0.954, 17.386], [-47.642, 0.319, 17.364], [-43.145, -1.865, 17.381], [-29.197, 3.524, 19.523], [-51.346, -1.441, 19.523], [-38.057, 2.621, 19.523], [-33.627, 0.364, 19.523], [-46.916, 1.718, 19.523], [-42.486, -0.538, 19.523], [-26.982, -0.312, 19.523], [-49.131, 0.139, 19.523], [-35.842, -1.215, 19.523], [-31.412, 1.944, 19.523], [-44.701, -2.118, 19.523], [-40.272, 1.042, 19.523], [-29.197, 0.816, 19.523], [-51.346, 1.267, 19.523], [-38.057, -0.087, 19.523], [-33.627, 3.073, 19.523], [-46.916, -0.989, 19.523], [-42.486, 2.17, 19.523], [-26.982, 2.396, 19.523], [-49.131, -2.569, 19.523], [-35.842, 1.493, 19.523], [-31.412, -0.764, 19.523], [-44.701, 0.59, 19.523], [-40.272, -1.666, 19.523], [-26.244, 3.825, 21.668], [-48.393, -1.14, 21.668], [-35.103, 2.922, 21.668], [-30.674, 0.665, 21.668], [-43.963, 2.019, 21.668], [-39.533, -0.237, 21.668], [-28.459, 2.245, 21.668], [-50.608, -2.72, 21.668], [-37.318, 1.342, 21.668], [-32.888, -0.914, 21.668], [-46.178, 0.44, 21.668], [-41.748, -1.817, 21.668], [-26.244, 1.117, 21.668], [-48.393, 1.568, 21.668], [-35.103, 0.214, 21.668], [-30.674, 3.373, 21.668], [-43.963, -0.689, 21.668], [-39.533, 2.471, 21.668], [-28.459, -0.463, 21.668], [-50.608, -0.012, 21.668], [-37.318, -1.366, 21.668], [-32.888, 1.794, 21.668], [-46.178, -2.268, 21.668], [-41.748, 0.891, 21.668]]}, "work_of_adhesion_is_capped": "The calculated work to part is larger than the metal's own work of cohesion, so the work of adhesion is the latter. The work to part is the interface's, and a margin of under about 0.1 J/m² doesn't settle which would break first.", "run_times": ["search of a film's placings with PET-MAD (198 atoms): 206 s on 16 vCPUs (AMD EPYC).", "r²SCAN+rVV10 relaxation of a slab, 6 runs (96 to 198 atoms): 83 to 3,522 s each on 16 vCPUs (AMD EPYC, Intel Xeon)."]}